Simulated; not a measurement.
{"formula": "Zr2VNi9", "space_group": "P4/mmm", "property": "Bader charges", "method": {"name": "r²SCAN, with Bader's analysis of the density", "program": "our DFT code", "known_error": "In our tests on over 100 crystals, our DFT code's and VASP's mean charges of an element differed by 0.01 e in the median, and by about 0.3 e at most, in perchlorates, where our DFT code's match a calculation with all the electrons."}, "notes": ["Sites are numbered by element in the order of the structure's list, and are given only where an element's atoms differ by 0.05 e or more.", "A Bader charge is not an oxidation state: in a salt it's usually smaller, and in an alloy it also counts how the atoms share the space.", "Our own script averages the atoms' charges, and gives any maximum of the density on a bond between two like atoms of a non-metal or metalloid to those atoms.", "Electrons between the atoms, as in an electride, count as an atom's unless the density has a maximum there.", "The remaining notes are on the crystal's structure and ground state.", "r²SCAN can give a metal moments that are too large, or that the real one lacks, and can choose the wrong order."], "caution": "The crystal's structure or ground state is in some doubt; see the notes after the results.", "values": {"mean_charges_e": {"Zr": 1.57, "V": 1.12, "Ni": -0.47}, "charges_of_unlike_sites_e": {"Ni1": -0.34, "Ni2": -0.51, "Ni3": -0.54, "Ni4": -0.46}, "mean_basin_volumes_Å3": {"Zr": 11.9, "V": 9.6, "Ni": 12.6}}, "structure": {"cell": {"a": 3.665, "c": 10.929}, "sites": [["Zr", "2g", 0, 0, 0.3274], ["V", "1a", 0, 0, 0], ["Ni", "1c", 0.5, 0.5, 0], ["Ni", "2e", 0, 0.5, 0.5], ["Ni", "2h", 0.5, 0.5, 0.3281], ["Ni", "4i", 0, 0.5, 0.1554]], "relaxed_in": "r²SCAN", "starting_structure": "a calculated one from the Alexandria database"}, "ground_state": {"method": "r²SCAN", "program": "our DFT code", "energy_above_hull_meV_per_atom": 68, "magnetic_order": "ferromagnetic", "kind_of_order_is_decided_in_this_method": false}, "notes_on_the_results": {"notes": ["The remaining notes are on the crystal's structure and ground state.", "The magnetic order is undecided, since the lowest states are too close to rank with confidence."]}, "run_times": {"this_property": ["Our DFT code, r²SCAN single point with Bader charges (12 atoms, 800 k-points, spin-polarised): 2.1 min on 16 vCPUs (Intel Xeon)."]}}